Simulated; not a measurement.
{"formula": "Sc2Rh5AgB2", "space_group": "P4/mbm", "property": "plasma frequency and Fermi velocity", "method": {"name": "r²SCAN", "program": "The DFT code and BoltzTraP2 26.3.1", "known_error": "In our tests on 28 metals, its plasma frequencies missed the measured ones by 13% in the median and were mostly too high, most of all in the magnets Fe and FeSn, at 1.7 and 2.6 times the measured."}, "notes": ["BoltzTraP2 interpolated the bands from 210 irreducible k-points. The sums over the Fermi surface are at 300 K, without spin–orbit coupling. The plasma frequency is Drude's, unscreened. All electrons are taken to have one mean free path λ, which isn't calculated. Correlations that make electrons heavier are left out."], "values": {"plasma_frequency_eV": 3.55, "rms_fermi_velocity_1e5_m_per_s": 3.72, "resistivity_times_mean_free_path_1e-16_ohm_m2": 15.4, "lowest_plasma_frequency_eV": 2.31, "highest_plasma_frequency_eV": 5.22, "resistivity_times_mean_free_path_along_best_axis_1e-16_ohm_m2": 6.91, "resistivity_times_mean_free_path_along_worst_axis_1e-16_ohm_m2": 40.1}, "structure": {"cell": {"a": 9.372, "c": 3.1}, "sites": [["Sc", "4g", 0.1755, 0.6755, 0], ["Rh", "2c", 0, 0.5, 0.5], ["Rh", "8j", 0.072, 0.2237, 0.5], ["Ag", "2a", 0, 0, 0], ["B", "4g", 0.3749, 0.8749, 0]], "relaxed_in": "r²SCAN", "starting_structure": "a calculated one from the Alexandria database"}, "ground_state": {"method": "r²SCAN", "program": "dft", "energy_above_hull_meV_per_atom": 35, "magnetic_order": "none"}, "notes_on_the_results": {"notes": ["The plasma frequency is 2.31 eV in the ab plane and 5.22 along c, with a root mean square of 3.55. On their own k-mesh, these sums have 0.47 states per eV and atom at the Fermi level.", "The resistivity times λ is 40.1 × 10⁻¹⁶ Ω m² in the ab plane and 6.91 along c, with a harmonic mean of 15.4."]}, "run_times": {"this_property": ["r²SCAN single point with band energies, 5 runs (20 atoms, 162 k-points): from 12 s (bands at 96 k-points) to 53 s (bands at 320 k-points) on 16 vCPUs (Intel Xeon), summing to 2.8 min.", "BoltzTraP2, band interpolation and Boltzmann transport, 3 runs (20 atoms, 15 bands): from 3 s (45 irreducible k-points) to 3 s (210 irreducible k-points) on 4 vCPUs (AMD EPYC), summing to 9 s.", "Together these used 45 vCPU-minutes."]}}